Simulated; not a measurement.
{"formula": "Ti2Sn3O10", "space_group": "Cmm2", "property": "spontaneous polarisation and its reversal", "method": {"name": "r²SCAN, by the Berry phase along a path from a relaxed non-polar structure, at 0 K", "program": "The DFT code, with our own scripts for that structure, the path, the branch and the barrier", "known_error": "No measurement tests this route's polarisation, but those of 22 ferroelectric phases were typically 28% from the measured ones in our tests."}, "notes": ["The reference was relaxed with its symmetry held, and is given with its own axes, origin and order of sites.", "References were sought only in the crystal's primitive cell. An antipolar order that needs a larger cell wasn't tried, and could lie far lower, even below the crystal.", "The values leave out spin–orbit coupling.", "The remaining notes are on the crystal's structure and ground state.", "The gap in r²SCAN is typically 20 to 30% too narrow, by our tests."], "caution": "Some of these results are doubtful; see the notes after them.", "structure": {"cell": {"a": 6.634, "b": 6.643, "c": 15.552}, "sites": [["Ti", "2a", 0, 0, 0], ["Ti", "2a", 0, 0, 0.1942], ["Ti", "2a", 0, 0, 0.5923], ["Ti", "2b", 0, 0.5, 0.4989], ["Sn", "2a", 0, 0, 0.3975], ["Sn", "2a", 0, 0, 0.7962], ["Sn", "2b", 0, 0.5, 0.0977], ["Sn", "2b", 0, 0.5, 0.2973], ["Sn", "2b", 0, 0.5, 0.692], ["Sn", "2b", 0, 0.5, 0.8984], ["O", "4d", 0.297, 0, 0.1965], ["O", "4d", 0.2971, 0, 0.9987], ["O", "4d", 0.3008, 0, 0.5899], ["O", "4d", 0.3058, 0, 0.7954], ["O", "4d", 0.3085, 0, 0.4012], ["O", "4e", 0, 0.1869, 0.0973], ["O", "4e", 0, 0.1912, 0.2928], ["O", "4e", 0, 0.191, 0.6906], ["O", "4e", 0, 0.1909, 0.9018], ["O", "4e", 0, 0.1989, 0.5008]], "relaxed_in": "r²SCAN", "starting_structure": "a calculated one from the Materials Project"}, "values": {"spontaneous_polarisation_μC_per_cm2": null, "switching_barrier_upper_bound_meV_per_atom": 413, "polar_well_depth_upper_bound_meV_per_atom": null, "ideal_switching_field_upper_bound_MV_per_cm": null, "polarisation_by_this_route_μC_per_cm2": 0, "reference_band_gap_eV": 1.68, "reference_energy_above_the_crystal_meV_per_atom": 340, "reference_structure": {"space_group": "P-42m", "cell": {"a": 4.653, "c": 17.81}, "sites": [["Ti", "1a", 0, 0, 0], ["Ti", "1d", 0.5, 0.5, 0], ["Ti", "2g", 0, 0, 0.401], ["Sn", "2g", 0, 0, 0.231], ["Sn", "2h", 0.5, 0.5, 0.1726], ["Sn", "2h", 0.5, 0.5, 0.3567], ["O", "4n", 0.1993, 0.1993, 0.3303], ["O", "4n", 0.2122, 0.2122, 0.1471], ["O", "4n", 0.2546, 0.2546, 0.9528], ["O", "4n", 0.2669, 0.2669, 0.5694], ["O", "4n", 0.2978, 0.2978, 0.7452]]}}, "ground_state": {"method": "r²SCAN", "program": "dft", "energy_above_hull_meV_per_atom": 32, "magnetic_order": "none"}, "notes_on_the_results": {"notes": ["The polarisation is given as this route's and not as the crystal's, since a path with a barrier of over 300 meV per atom doesn't show that a field could reverse the crystal.", "The polarisation by this route is under 0.3 μC/cm², which the calculation doesn't resolve, and is given as 0. The polarisation by this route is the change from the reference, a non-polar structure halfway to the reversed crystal, on the one branch that the Berry phase follows over 7 points of a path from there to the crystal, which are interpolated and not relaxed. It is the charge that this route carries, and one that moves other atoms, or turns whole molecules, can give another size or the opposite sign.", "The path has a hump, 56% of the way from the crystal to the reference. It may be far smaller or absent on a better path, and another route could be easier. Without the hump, the barrier would be the reference's own height.", "No switching field is given, since the polarisation is under 1 μC/cm².", "The path has a gap at every point that was calculated.", "The reference lies so high that it says little of how firmly the crystal is polar, and no depth is given for the polar well.", "The search went on to far references, which take a large shear, or a shift of over 1.2 Å for some atom or 0.56 Å as a root mean square, but any that DFT was given couldn't be relaxed, or changed too far as it relaxed."]}, "run_times": {"this_property": ["r²SCAN relaxation, 5 runs (30 atoms): from 11 s (32 k-points, 2 steps) to 29 s (32 k-points, 14 steps) on 16 vCPUs (AMD EPYC), summing to 1.9 min.", "r²SCAN single point (30 atoms, 128 k-points): 16 s on 16 vCPUs (AMD EPYC).", "r²SCAN single point with band energies, 2 runs (30 atoms, 32 k-points): 22 s (bands at 49 k-points) and 29 s (bands at 64 k-points) on 16 vCPUs (AMD EPYC).", "r²SCAN single point with Berry-phase polarisation (30 atoms, 98 k-points): 2.8 min on 4 vCPUs (AMD EPYC).", "r²SCAN single point with Berry-phase polarisation, 6 runs (30 atoms, 98 k-points): 88 s to 2.0 min each on 16 vCPUs, summing to 10 min.", "Together these used 3.7 vCPU-hours."]}}